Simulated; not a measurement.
{"material": "amorphous In₆₅Mg₁₄Ge₁₃Zn₈ oxide", "family": "amorphous oxide semiconductors", "design": {"base": "In", "second": "Ge", "second_percent": 13, "third": "Mg", "third_percent": 14, "fourth": "Zn", "fourth_percent": 8}, "nominal_atomic_percent": {"Ge": 5.3, "In": 26.48, "Mg": 5.7, "O": 59.27, "Zn": 3.26}, "method": "One cell of this glass, which learned potentials quenched from the melt and DFT then relaxed. One cell's values scatter about the glass's. Springs kept the hot anions from pairing. So fast a quench leaves more disorder than a real glass has, and the composition may really crystallise or unmix. VASP then calculated the cells in r²SCAN+rVV10 at one k-point, without spin. A cell counts as relaxed if no force is over 0.15 eV/Å. A learned potential proposes how the ions follow a strain or a field, and directions in which it slides are pinned. That can leave one cell's modulus a fifth too high. The moduli are Voigt's averages, an upper bound. Neighbours are counted within 1.32 times the cation's usual distance to its three nearest anions, and their means are over the cations. The mean bond length averages each kind of bond's median. The formation energy is from the elements' crystals and molecules, whose runs had their own cutoff and k-meshes, with no correction. The electrons' responses are plain r²SCAN's. ε∞ is from our DFT code, by perturbation theory on a 3×3×3 mesh, with the cells as VASP had relaxed them. The ions' part of κ is VASP's, with Born charges from a finite field at one k-point. The spectrum is VASP's, of independent electrons on a 3×3×3 mesh, with the empty bands raised by HSE06's shift. Tauc's line is fitted where α is 30,000 to 200,000 per cm, and no gap is given where it ends well below the cells' lowest transitions. The index is at 633 nm, from our DFT code's ε∞, with that spectrum's dispersion.", "check_against_measurements": {"summary": "Against measurements on dense films and bulk glasses of oxides and oxynitrides, this method's mean error, and its root-mean-square error in a change, were: density 1% low and 5% (45 cases); Young's modulus 18% low and 21% (29 cases); index 1% high and 3% (34 cases); dielectric constant κ 3% low and 37% (76 cases); Tauc gap 13% low and 23% (31 cases, and 1 with no value). Over amorphous materials of all sorts, they were 1% high and 2% for 50 bond lengths, and 1% high and 13% for 53 coordination numbers. No formation energy or thermal conductivity was compared. Those cases had ε∞ from VASP's finite field at one k-point, so the index and κ with our DFT code's ε∞ haven't been compared with measurements.", "properties": {"density": {"bar": "met", "least_change_taken_as_resolved": "12%"}, "Young's modulus": {"bar": "missed, with an error in a change of 21% (23% among films), against a bar of 11% and 64% for predicting no change", "least_change_taken_as_resolved": "26%"}, "refractive index": {"bar": "missed, with an error in a change of 4.1% among films, against a bar of 3.5% and 19% for predicting no change", "least_change_taken_as_resolved": "7%"}, "dielectric constant κ": {"bar": "missed, with an error in a change of 37% (45% among films), against a bar of 15% and 90% for predicting no change", "least_change_taken_as_resolved": "57%"}, "mean bond length": {"bar": "missed, with an error in a change of 2.7% among films, against a bar of 2% and 22% for predicting no change", "least_change_taken_as_resolved": "4%"}, "mean coordination number": {"bar": "missed, with an error in a change of 13% (15% among films), against a bar of 10% and 69% for predicting no change", "least_change_taken_as_resolved": "17%"}}}, "atoms_in_the_cell": {"Ge": 5, "In": 26, "Mg": 6, "O": 58, "Zn": 3}, "density_g_per_cm3": 6.02, "youngs_modulus_gpa": 90.695, "mean_coordination": 5.15, "mean_bond_length_angstrom": 2.086, "formation_energy_ev_per_atom": -1.882, "static_dielectric_constant": 14.931, "refractive_index": 2.084, "bulk_modulus_gpa": 79.96, "shear_modulus_gpa": 34.591, "electronic_dielectric_constant": 4.11, "hse06_gap_between_levels_at_gamma_ev": 2.496, "failures": [], "structure_from_the_learned_potential": {"cubic_cell_side_angstrom": 10.87, "positions_angstrom": {"Ge": [[5.773, 4.58, 9.985], [4.017, 3.002, 3.977], [7.424, 5.49, 3.812], [3.654, 10.006, 3.968], [8.044, 2.211, 0.046]], "In": [[8.573, 5.446, 9.49], [3.122, 7.197, 8.142], [2.214, 4.708, 5.964], [8.654, 0.222, 2.528], [9.792, 7.862, 1.593], [8.484, 2.125, 7.52], [4.544, 6.977, 5.145], [5.332, 0.733, 1.63], [10.663, 7.619, 7.939], [2.829, 3.225, 0.828], [5.995, 4.479, 6.701], [2.218, 8.038, 0.188], [9.019, 8.025, 4.598], [0.887, 2.589, 3.332], [9.568, 5.028, 6.523], [0.505, 3.033, 8.07], [1.354, 7.743, 5.059], [0.134, 10.646, 5.072], [5.858, 8.239, 10.286], [0.2, 1.475, 10.803], [6.316, 8.206, 2.513], [1.342, 5.603, 2.889], [8.521, 9.924, 9.942], [3.472, 0.128, 10.048], [5.935, 0.293, 8.508], [6.616, 10.787, 5.027]], "Mg": [[1.433, 10.546, 2.235], [3.387, 3.371, 8.555], [7.252, 2.725, 3.498], [7.175, 7.804, 7.17], [4.285, 5.82, 1.821], [0.819, 5.321, 10.304]], "O": [[4.96, 7.545, 1.124], [3.159, 5.232, 7.774], [1.565, 1.567, 1.483], [5.459, 10.42, 10.599], [4.243, 3.994, 5.42], [7.301, 3.868, 10.566], [1.789, 3.442, 9.885], [3.727, 8.541, 9.627], [8.764, 6.829, 7.87], [9.875, 6.091, 0.303], [1.288, 0.233, 6.65], [7.269, 1.771, 1.547], [2.253, 2.85, 7.05], [10.026, 2.978, 6.41], [0.533, 6.239, 6.461], [1.896, 9.655, 4.097], [6.855, 9.202, 8.62], [3.395, 4.082, 2.681], [4.443, 0.022, 5.267], [4.62, 8.555, 3.843], [2.675, 1.911, 4.338], [8.118, 1.162, 4.293], [7.633, 1.236, 9.472], [8.404, 6.136, 5.209], [7.311, 8.88, 5.514], [6.485, 6.177, 9.648], [4.207, 1.816, 0.217], [5.31, 3.667, 8.559], [1.309, 7.108, 9.336], [3.045, 8.101, 6.326], [3.545, 10.582, 2.304], [8.032, 7.058, 2.862], [5.723, 6.105, 3.476], [1.483, 10.846, 9.978], [6.905, 1.006, 6.839], [0.754, 8.988, 1.207], [9.597, 3.003, 0.166], [10.465, 4.811, 8.718], [4.009, 0.957, 8.188], [0.004, 7.09, 3.444], [2.725, 6.247, 4.379], [6.933, 4.079, 4.891], [7.884, 4.166, 7.717], [8.177, 4.315, 2.706], [5.679, 6.554, 6.783], [0.786, 4.264, 4.5], [5.365, 2.117, 3.342], [10.087, 9.4, 8.777], [0.62, 4.051, 1.721], [10.526, 8.786, 5.918], [9.3, 0.406, 0.518], [10.252, 1.449, 8.766], [2.292, 6.157, 1.065], [6.575, 10.262, 2.797], [10.786, 0.785, 3.338], [4.468, 4.656, 0.221], [9.543, 9.365, 3.123], [7.879, 8.563, 0.501]], "Zn": [[9.589, 4.513, 1.482], [3.015, 1.093, 6.379], [0.522, 10.695, 8.298]]}}, "structure_relaxed_by_dft": {"cubic_cell_side_angstrom": 10.84, "positions_angstrom": {"Ge": [[5.746, 4.562, 9.962], [4.037, 2.985, 3.983], [7.408, 5.46, 3.813], [3.609, 10.007, 3.941], [8.062, 2.192, 0.049]], "In": [[8.552, 5.377, 9.451], [3.214, 7.123, 8.153], [2.215, 4.718, 5.952], [8.642, 0.232, 2.504], [9.747, 7.848, 1.588], [8.427, 2.094, 7.458], [4.535, 6.995, 5.15], [5.341, 0.756, 1.631], [10.646, 7.546, 7.935], [2.846, 3.248, 0.826], [5.965, 4.461, 6.705], [2.166, 8.015, 0.163], [8.997, 7.983, 4.605], [0.914, 2.59, 3.298], [9.535, 4.984, 6.481], [0.483, 2.946, 7.936], [1.346, 7.761, 5.068], [10.827, 10.649, 5.015], [5.878, 8.232, 10.273], [0.257, 1.579, 10.717], [6.319, 8.204, 2.549], [1.341, 5.61, 2.888], [8.529, 9.956, 9.888], [3.447, 0.131, 10.082], [5.878, 0.312, 8.5], [6.575, 10.749, 5.016]], "Mg": [[1.402, 10.533, 2.201], [3.384, 3.24, 8.512], [7.297, 2.688, 3.549], [7.147, 7.78, 7.177], [4.285, 5.836, 1.837], [0.797, 5.244, 10.219]], "O": [[5.022, 7.517, 1.136], [3.144, 5.156, 7.794], [1.6, 1.574, 1.458], [5.449, 10.404, 10.588], [4.238, 3.977, 5.43], [7.269, 3.851, 10.563], [1.745, 3.325, 9.842], [3.728, 8.52, 9.629], [8.733, 6.79, 7.858], [9.857, 6.078, 0.267], [1.173, 0.314, 6.577], [7.282, 1.794, 1.58], [2.249, 2.832, 6.975], [9.954, 2.925, 6.302], [0.523, 6.214, 6.416], [1.852, 9.661, 4.082], [6.847, 9.199, 8.599], [3.435, 4.077, 2.691], [4.401, 0.017, 5.273], [4.578, 8.548, 3.822], [2.683, 1.885, 4.292], [8.173, 1.106, 4.354], [7.581, 1.245, 9.438], [8.35, 6.118, 5.224], [7.239, 8.817, 5.479], [6.466, 6.161, 9.619], [4.23, 1.846, 0.215], [5.297, 3.614, 8.549], [1.342, 7.026, 9.303], [3.023, 8.079, 6.359], [3.532, 10.569, 2.265], [8.025, 7.022, 2.838], [5.714, 6.095, 3.505], [1.463, 10.82, 9.945], [6.816, 1.008, 6.809], [0.711, 8.97, 1.189], [9.589, 3.068, 0.104], [10.447, 4.746, 8.63], [3.935, 0.98, 8.197], [10.83, 7.083, 3.441], [2.719, 6.252, 4.385], [6.915, 4.046, 4.902], [7.859, 4.131, 7.693], [8.216, 4.277, 2.747], [5.611, 6.547, 6.832], [0.793, 4.252, 4.476], [5.4, 2.075, 3.393], [10.096, 9.322, 8.785], [0.659, 4.06, 1.672], [10.473, 8.781, 5.925], [9.279, 0.51, 0.488], [10.178, 1.411, 8.704], [2.338, 6.185, 1.118], [6.569, 10.257, 2.811], [10.742, 0.815, 3.257], [4.425, 4.681, 0.215], [9.522, 9.366, 3.169], [7.914, 8.615, 0.518]], "Zn": [[9.571, 4.527, 1.474], [2.967, 1.061, 6.335], [0.527, 10.629, 8.248]]}}, "run_times": ["r²SCAN response to a field in our DFT code, 4 runs (98 to 99 atoms): 25 to 34 s each on one H100."]}